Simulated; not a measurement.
{"material": "amorphous SiO₂/largely crystalline HfO₂ with an oxide layer of 75% Dy and 25% Sn", "family": "dipole layers between amorphous silica and largely crystalline hafnia", "design": {"dopant": "Dy", "codopant": "Sn", "share": 25}, "added_cations_1e14_per_cm2": {"Dy": 5.44, "Sn": 1.81}, "method": "Learned potentials made this structure. NEP89 quenched the two films, and PET-MAD relaxed them, and then, with every mass set to 25 u, melted the middle of the stack at 5000 K, held it at 3200 K for 4.5 ps, cooled it to 1400 K in 9 ps and then to 100 K, and relaxed it. r²SCAN in our DFT code at 500 eV (PAW, Γ point, dipole correction) then relaxed it for up to 12 steps, towards 0.12 eV/Å. Atoms tagged 0 stayed where the potentials put them, and those tagged 2 moved as one body. The undoped stacks' and crystalline oxides' values were calculated beforehand in our DFT code, with the same PAW files. A threshold shift is the vacuum step of a blank, which is the same stack with a layer of HfO₂, less this stack's. The learned potential is poor for open 4f shells, so it melted Y in place of Dy, and only the DFT relaxation tells the two apart. There Dy is trivalent, with its 4f electrons held in the core, so their levels are left out of the gap.", "check_against_measurements": "This method missed its check: for six elements, differences between mean shifts were 0.32 V off, where 0.25 was allowed and predicting no change gives 0.44. That supports a large change's direction, and not its size. The other quantities are unchecked. Measured with Dy alone, in other stacks: about −0.25 V from a 1 nm cap, of which an unknown share reached the interface (Van Elshocht et al., Journal of Vacuum Science and Technology B 27, 209, 2009). No measured shift was compared for Sn.", "limits": "There is no silicon channel, gate metal or fixed charge, and the layer was put at the interface by hand. The potentials have no explicit long-range electrostatics. PET-MAD's energies favour large dipoles more than r²SCAN's do, so it probably exaggerates differences between layers. The slab's free faces can set its gap. The melt's height is fixed by an assumed volume for each oxide, which the added thickness mostly repeats.", "note": "This is one small glass. Its step scatters from glass to glass by 0.6 to 1.2 V, depending on the layer, so only the mean of many is a prediction. A state's shares are as our DFT code divides it among the atoms, and another division would give other shares.", "caution": "Some of these results are doubtful; see the notes after them.", "zero_of_the_shifts": "The blank only adds HfO₂ to HfO₂, which should shift nothing, yet its vacuum step lies 0.26 ± 0.05 V from that of the stack with no layer, for an unknown cause. So the zero of these shifts is unsure by about that much, and those from the blank were mostly more negative than the measured ones. This layer's mean shift is negative from the blank and positive from the stack with no layer, so the calculation doesn't show which way it moves a threshold.", "threshold_shift_of_all_cells_V": {"mean": -0.245, "standard_error": 0.073, "cells": 123, "mean_from_the_stack_with_no_layer": 0.01}, "r2SCAN": {"vacuum_step_hafnia_less_silica_eV": -2.174, "slab_gap_eV": 3.036, "highest_filled_state_shares": {"Si": 0.04, "O": 0.95, "Hf": 0.0, "Sn": 0.0, "Dy": 0.02}, "lowest_empty_state_shares": {"Si": 0.01, "O": 0.55, "Hf": 0.16, "Sn": 0.26, "Dy": 0.02}, "threshold_shift_V": 0.933, "largest_force_left_eV_per_angstrom": 0.308, "dopants": {"Dy": {"effective_coordination_number": 5.45, "oxygen_bond_angstrom": 2.277, "share_of_its_oxygens_on_Si": 0.71, "share_of_its_oxygens_on_Hf": 0.43}, "Sn": {"effective_coordination_number": 5.72, "oxygen_bond_angstrom": 2.078, "share_of_its_oxygens_on_Si": 0.09, "share_of_its_oxygens_on_Hf": 0.91}}, "Si_O_Si_bridges": 37, "oxygens_on_one_Si": 22, "O_O_bonds": 0}, "structure_from_the_learned_potentials": {"cell_angstrom": [10.5, 10.5, 29.0], "elements": "Si Si O O O O Si Si O Si Si Si O O Si O O O O O Si Si Si O Si Si O O Si Si O Si O O O O O Si Si O O O O O O O O O O O Si O Si O O O Si O O O Si O O O O O O O O Si Si O O O O O Hf Hf Hf O O O Hf O O O O O Hf O Hf O Hf O O O O Hf O O Hf O Hf Hf Hf O O Hf Hf O Hf O O O O O Hf O O O O O Hf Hf Hf O Hf O Hf O O O O O O Hf O O O O O Hf O Hf O Sn O Sn O O O Dy Dy O Dy O O O O Dy O O Dy Dy O", "tags": "111011101000100000101010100111110001000011100110010010100101111001100101112111111212122221212121122212221112112222121112212121122211112222221121111111111111111111111", "positions_angstrom": [[5.587, 8.152, 11.163], [8.142, 1.065, 9.216], [1.851, 5.658, 9.499], [2.651, 1.291, 7.201], [8.307, 9.271, 13.804], [10.401, 0.222, 13.186], [1.253, 5.813, 14.53], [8.625, 1.405, 6.091], [8.831, 0.876, 15.298], [2.862, 2.906, 7.131], [1.826, 6.92, 8.484], [10.411, 3.842, 6.042], [6.029, 2.684, 15.698], [6.499, 3.457, 7.365], [7.624, 4.631, 7.409], [4.256, 3.054, 6.21], [7.015, 5.874, 6.585], [8.949, 10.359, 5.669], [5.49, 6.751, 12.012], [7.37, 8.236, 5.543], [9.248, 10.144, 16.285], [3.783, 0.12, 7.238], [2.178, 4.086, 9.815], [3.461, 9.398, 6.207], [8.829, 0.324, 13.66], [7.291, 8.768, 8.749], [8.755, 1.414, 7.735], [1.048, 2.846, 12.78], [2.525, 3.577, 12.802], [7.785, 3.93, 10.287], [1.044, 2.974, 9.872], [6.33, 5.527, 12.653], [2.096, 7.242, 5.338], [6.136, 8.044, 7.859], [7.091, 1.838, 5.605], [5.56, 4.596, 13.791], [9.135, 4.276, 6.954], [0.604, 6.722, 5.825], [6.324, 7.329, 6.396], [3.176, 3.6, 8.59], [3.539, 2.625, 16.653], [5.93, 6.416, 15.762], [7.369, 2.408, 9.83], [7.843, 4.937, 8.972], [9.776, 2.42, 5.46], [6.935, 8.1, 10.224], [1.722, 8.301, 9.326], [1.421, 3.504, 6.625], [3.222, 7.095, 7.661], [9.125, 3.965, 11.13], [3.409, 7.758, 6.183], [8.639, 8.682, 7.79], [9.549, 5.057, 16.182], [4.869, 7.239, 5.674], [4.126, 8.297, 10.518], [10.0, 7.893, 5.56], [8.78, 8.806, 6.142], [2.251, 10.281, 10.93], [7.026, 10.352, 8.997], [5.196, 0.553, 14.352], [5.023, 9.591, 13.634], [8.553, 6.342, 16.152], [2.891, 4.146, 11.31], [5.224, 0.85, 7.014], [3.758, 9.966, 8.699], [0.18, 9.55, 16.008], [6.631, 4.341, 11.515], [0.204, 5.249, 5.205], [0.657, 6.54, 7.443], [2.936, 9.256, 9.912], [5.748, 2.313, 6.493], [9.318, 0.614, 10.185], [3.891, 2.75, 19.619], [6.349, 2.439, 20.118], [8.076, 2.489, 23.79], [9.099, 5.864, 19.898], [7.741, 6.099, 18.408], [5.288, 4.18, 19.694], [4.911, 7.665, 19.615], [3.514, 9.072, 13.662], [6.35, 9.606, 20.091], [2.826, 5.994, 23.783], [10.333, 7.75, 19.701], [0.018, 2.492, 23.733], [8.992, 3.738, 15.415], [8.078, 5.988, 23.785], [2.819, 9.493, 23.787], [10.471, 7.745, 21.776], [9.222, 7.741, 23.362], [1.126, 9.486, 20.043], [6.636, 9.489, 22.262], [1.104, 2.444, 20.154], [9.223, 0.738, 23.365], [5.756, 8.6, 14.707], [7.749, 4.236, 21.973], [1.884, 7.295, 14.76], [6.372, 7.743, 18.253], [3.97, 0.74, 23.363], [5.222, 0.739, 21.778], [7.751, 0.737, 21.976], [2.429, 9.479, 18.322], [5.222, 7.738, 21.776], [3.97, 7.742, 23.36], [3.972, 4.241, 23.364], [10.235, 0.789, 19.618], [3.838, 9.388, 19.84], [8.87, 7.767, 18.342], [1.386, 5.994, 22.256], [7.636, 9.398, 18.493], [6.418, 5.959, 20.095], [6.636, 5.988, 22.261], [7.75, 7.74, 21.974], [5.222, 4.239, 21.78], [10.473, 0.74, 21.777], [1.174, 7.719, 18.139], [0.019, 5.993, 23.73], [2.34, 6.022, 18.194], [9.174, 2.513, 19.263], [9.002, 0.43, 17.746], [2.5, 7.744, 21.968], [2.501, 0.743, 21.971], [9.078, 9.613, 19.931], [6.635, 2.486, 22.263], [7.532, 7.623, 14.836], [1.383, 9.494, 22.257], [6.179, 0.648, 17.797], [5.107, 0.775, 19.688], [0.014, 9.494, 23.732], [1.386, 2.492, 22.259], [2.825, 2.493, 23.788], [0.653, 5.387, 16.066], [7.98, 9.113, 16.394], [1.148, 6.016, 20.062], [1.154, 0.792, 18.123], [5.261, 9.489, 23.73], [9.223, 4.237, 23.36], [5.267, 2.489, 23.736], [5.268, 5.993, 23.736], [8.071, 9.489, 23.795], [2.501, 4.242, 21.973], [3.671, 0.695, 18.262], [10.316, 4.19, 19.634], [10.472, 4.238, 21.774], [4.607, 0.979, 16.362], [8.006, 1.588, 13.034], [2.38, 2.394, 18.355], [9.191, 4.572, 17.749], [5.232, 4.551, 15.959], [7.61, 6.203, 13.38], [3.207, 9.864, 16.211], [3.902, 5.79, 19.495], [1.469, 9.478, 14.291], [5.825, 2.428, 13.251], [3.548, 5.472, 16.589], [3.989, 7.623, 15.654], [6.342, 4.392, 17.87], [10.417, 5.686, 13.67], [5.745, 9.443, 12.194], [3.641, 7.786, 17.903], [7.985, 2.495, 17.119], [1.416, 4.158, 18.274], [2.401, 4.805, 13.935], [9.599, 3.764, 13.136], [0.646, 1.248, 11.042], [3.696, 2.56, 13.222]]}, "structure_after_r2SCAN": {"cell_angstrom": [10.5, 10.5, 29.0], "elements": "Si Si O O O O Si Si O Si Si Si O O Si O O O O O Si Si Si O Si Si O O Si Si O Si O O O O O Si Si O O O O O O O O O O O Si O Si O O O Si O O O Si O O O O O O O O Si Si O O O O O Hf Hf Hf O O O Hf O O O O O Hf O Hf O Hf O O O O Hf O O Hf O Hf Hf Hf O O Hf Hf O Hf O O O O O Hf O O O O O Hf Hf Hf O Hf O Hf O O O O O O Hf O O O O O Hf O Hf O Sn O Sn O O O Dy Dy O Dy O O O O Dy O O Dy Dy O", "tags": "111011101000100000101010100111110001000011100110010010100101111001100101112111111212122221212121122212221112112222121112212121122211112222221121111111111111111111111", "positions_angstrom": [[5.766, 8.102, 11.121], [8.199, 1.026, 9.216], [1.845, 5.675, 9.511], [2.651, 1.291, 7.201], [8.676, 9.269, 13.491], [10.732, 0.123, 12.709], [1.905, 5.674, 14.205], [8.625, 1.405, 6.091], [9.486, 0.83, 14.964], [2.862, 2.906, 7.131], [1.826, 6.92, 8.484], [10.411, 3.842, 6.042], [6.901, 2.7, 15.462], [6.499, 3.457, 7.365], [7.624, 4.631, 7.409], [4.256, 3.054, 6.21], [7.015, 5.874, 6.585], [8.949, 10.359, 5.669], [5.709, 6.782, 12.086], [7.37, 8.236, 5.543], [10.113, 10.091, 15.847], [3.783, 0.12, 7.238], [2.225, 4.116, 9.804], [3.461, 9.398, 6.207], [9.242, 0.288, 13.342], [7.291, 8.768, 8.749], [8.755, 1.414, 7.735], [1.542, 2.565, 12.574], [2.99, 3.35, 12.585], [7.921, 3.929, 10.25], [1.089, 3.005, 9.903], [6.662, 5.568, 12.591], [2.096, 7.242, 5.338], [6.136, 8.044, 7.859], [7.091, 1.838, 5.605], [5.991, 4.571, 13.729], [9.135, 4.276, 6.954], [0.604, 6.722, 5.825], [6.324, 7.329, 6.396], [3.176, 3.6, 8.59], [4.55, 2.74, 16.46], [6.537, 6.454, 15.553], [7.488, 2.378, 9.889], [7.843, 4.937, 8.972], [9.776, 2.42, 5.46], [7.088, 8.002, 10.174], [1.781, 8.288, 9.357], [1.421, 3.504, 6.625], [3.222, 7.095, 7.661], [9.274, 4.021, 11.049], [3.409, 7.758, 6.183], [8.639, 8.682, 7.79], [10.266, 5.033, 15.895], [4.869, 7.239, 5.674], [4.302, 8.153, 10.434], [10.0, 7.893, 5.56], [8.78, 8.806, 6.142], [2.439, 9.975, 11.127], [7.026, 10.352, 8.997], [5.914, 0.623, 14.156], [5.512, 9.696, 13.493], [9.19, 6.26, 15.911], [3.106, 4.168, 11.179], [5.224, 0.85, 7.014], [3.758, 9.966, 8.699], [0.955, 9.494, 15.27], [6.796, 4.388, 11.428], [0.204, 5.249, 5.205], [0.657, 6.54, 7.443], [3.093, 9.12, 9.911], [5.748, 2.313, 6.493], [9.422, 0.519, 10.094], [4.852, 2.844, 19.395], [7.36, 2.466, 19.854], [9.091, 2.502, 23.516], [10.099, 5.859, 19.593], [8.697, 6.107, 18.116], [6.268, 4.202, 19.441], [5.921, 7.65, 19.344], [3.969, 9.316, 13.673], [7.41, 9.645, 19.816], [3.841, 6.006, 23.509], [11.322, 7.772, 19.41], [1.033, 2.504, 23.458], [9.735, 3.702, 15.131], [9.093, 6.0, 23.51], [3.834, 9.505, 23.513], [11.486, 7.757, 21.502], [10.237, 7.753, 23.088], [2.152, 9.504, 19.804], [7.65, 9.501, 21.988], [2.098, 2.441, 19.879], [10.238, 0.75, 23.09], [6.289, 8.593, 14.41], [8.764, 4.248, 21.699], [2.623, 7.123, 14.186], [7.354, 7.757, 17.976], [4.985, 0.752, 23.088], [6.237, 0.751, 21.504], [8.766, 0.749, 21.702], [3.52, 9.517, 18.103], [6.237, 7.75, 21.501], [4.985, 7.754, 23.085], [4.987, 4.253, 23.09], [11.264, 0.765, 19.307], [4.919, 9.426, 19.584], [9.859, 7.75, 18.043], [2.401, 6.006, 21.982], [8.649, 9.39, 18.187], [7.422, 5.981, 19.832], [7.651, 6.0, 21.987], [8.765, 7.753, 21.7], [6.237, 4.252, 21.505], [11.488, 0.752, 21.502], [2.143, 7.779, 17.846], [1.034, 6.005, 23.455], [3.286, 6.059, 18.041], [10.165, 2.451, 18.99], [10.043, 0.345, 17.348], [3.515, 7.757, 21.694], [3.516, 0.756, 21.697], [10.106, 9.608, 19.62], [7.65, 2.498, 21.988], [8.049, 7.607, 14.64], [2.398, 9.506, 21.983], [7.202, 0.699, 17.532], [6.158, 0.802, 19.437], [1.029, 9.506, 23.458], [2.402, 2.505, 21.985], [3.84, 2.505, 23.514], [1.331, 5.433, 15.765], [8.85, 9.052, 16.085], [2.129, 6.051, 19.825], [2.175, 0.794, 17.823], [6.276, 9.501, 23.456], [10.238, 4.25, 23.086], [6.282, 2.501, 23.462], [6.283, 6.005, 23.461], [9.086, 9.502, 23.521], [3.516, 4.255, 21.699], [4.651, 0.826, 18.104], [11.232, 4.158, 19.345], [11.488, 4.251, 21.5], [5.596, 1.004, 16.179], [8.472, 1.61, 12.796], [3.345, 2.455, 18.126], [10.026, 4.504, 17.471], [5.919, 4.521, 15.812], [8.024, 6.22, 13.157], [4.436, 9.801, 16.241], [4.894, 5.778, 19.281], [1.871, 9.147, 13.315], [6.365, 2.481, 12.958], [4.229, 5.494, 16.342], [4.554, 7.652, 15.394], [7.196, 4.428, 17.585], [11.049, 5.567, 13.35], [5.963, 9.508, 11.954], [4.592, 7.729, 17.749], [8.833, 2.427, 16.777], [2.312, 4.18, 18.008], [2.928, 4.471, 13.802], [10.18, 3.644, 12.885], [0.852, 1.08, 10.785], [4.254, 2.396, 12.778]]}, "notes_on_the_results": {"known_limit": "Where our DFT code holds a lanthanide's 4f shell in the core, it uses pslibrary's PAW files with an added f projector. That projector was set by agreement with VASP, so a repeat in VASP isn't wholly independent. "}, "run_times": ["melt and quench of 2 cells with the learned potential PET-MAD, 64 runs (165 atoms): 2,145 to 5,283 s each on 4 vCPUs (AMD EPYC, Intel Xeon).", "r²SCAN relaxation in our DFT code, 126 runs (165 atoms): 118 to 1,327 s each on 16 vCPUs (AMD EPYC, Intel Xeon).", "HSE06 single point in our DFT code, 4 runs (165 atoms): 868 to 1,175 s each on 16 vCPUs (AMD EPYC, Intel Xeon)."]}